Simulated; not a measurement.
{"material": "Sr(111) on C(111) (diamond structure)", "family": "metal films on covalent crystals", "design": {"metal": "Sr(111)", "substrate": "diamond(111)"}, "interface": "Sr(111) on C(111) (diamond structure)", "metal_structure": "fcc", "model": "A clean film on a clean face, at 0 K. It is strained to a common cell with at least six of its atoms to a layer, and never to a smaller one or a multiple of that, even where the two lattices match, so it usually meets the face at many different sites. The work of adhesion is the work to part them, or twice the metal's surface energy if that is less. The contact angle follows from it by the Young–Dupré equation.", "method": "r²SCAN+rVV10 with PAW at 450 eV, in the DFT code. The learned potential PET-MAD searched for the face's reconstruction and the film's placing, and DFT relaxed the lowest that it found, with the ceramic's lower half held and the film's outer layers rigid. There is no dipole correction. The ceramic's surface energy is for a slab 32 Å thick, with four times the layers of the one under the film and all its atoms free, by r²SCAN+rVV10, with its own PAW datasets and a smooth cutoff centred on 450 eV, with a dipole correction and 0.05 eV of smearing. A slab half as thick gives the same within 1%. Each material's crystal, the ceramic's surface energy, the metal's and an insulator's band edges were calculated once beforehand, and aren't among this design's timed runs. The crystals and edges are from the DFT code, and a surface energy whose method isn't given above is from the DFT code.", "check_against_measurements": {"summary": "This method failed its check. The work of adhesion was compared with published wetting, mostly read at second hand. Nearly all is of liquid drops, whose works were divided by 0.78, the median ratio of the liquids' measured tensions to the calculated surface energies. On 27 pairs, changes were 0.65 J/m² off, where 0.45 was allowed and predicting none gives 0.61, and the values were 0.7 J/m² too high on average, perhaps because the measured faces were oxidised. Changes of metal on one crystal were 0.44 off, against 0.70, and changes of crystal 0.92, against 0.36. The angle was not scored, and the height and the barrier are unchecked. Only six of the listed crystals were compared, and no film of Sb, Bi or a compound.", "properties": {}}, "caution": "Some of these results are doubtful; see the notes after them.", "work_of_adhesion_J_per_m2": 0.86, "work_to_part_J_per_m2": 1.53, "work_to_part_before_sides_relax_J_per_m2": 1.65, "work_to_part_by_PET_MAD_J_per_m2": 1.17, "given_back_as_sides_relax_J_per_m2": {"film": 0.03, "ceramic": 0.09}, "contact_angle_degrees": 0, "metal_surface_energy_J_per_m2": 0.43, "ceramic_surface_energy_mean_of_both_faces_J_per_m2": 4.15, "first_layer_above_highest_ceramic_atom_angstrom": 2.22, "first_layer_to_nearest_ceramic_atom": {"Sr–C": {"least_angstrom": 2.67, "mean_angstrom": 2.71, "film_atoms": 7, "film_atoms_near_the_least": 7, "near_means_within_angstrom": 0.35}}, "in_the_top_angstrom_of_a_cell_of_the_bare_face": "4 C", "area_angstrom2": 109.6, "film_principal_strains": [0.0411, -0.0557], "angle_as_laid_between_film_shortest_in_plane_bond_and_face_shortest_repeat_degrees": 27.5, "k_mesh": [6, 1, 1], "electron_barrier_with_HSE06_edges_eV": 3.63, "ceramic_HSE06_gap_on_its_mesh_eV": 5.34, "barrier_range_over_the_middle_atoms_eV": 0.4, "barrier_definition": "The bulk's HSE06 conduction edge, lined up on the electrostatic potential at the slab's middle atoms, less the slab's r²SCAN+rVV10 Fermi level. The range is the span of those atoms' line-ups. That span is between single sites of a thin, relaxed slab, and isn't the mean's error. In 173 test designs the innermost atoms alone moved the mean by at most about 0.25 eV.", "bulk_HSE06_and_r2SCAN_edges_seconds_on_16_CPUs": 7, "structure_relaxed_by_PET_MAD": {"cell_angstrom": [[3.774, -2.179, 0.0], [12.58, 21.789, 0.0], [0.0, 0.0, 31.108]], "elements": ["C", "C", "C", "C", "C", "C", "C", "C", "C", "C", "C", "C", "C", "C", "C", "C", "C", "C", "C", "C", "C", "C", "C", "C", "C", "C", "C", "C", "C", "C", "C", "C", "C", "C", "C", "C", "C", "C", "C", "C", "C", "C", "C", "C", "C", "C", "C", "C", "C", "C", "C", "C", "C", "C", "C", "C", "C", "C", "C", "C", "C", "C", "C", "C", "C", "C", "C", "C", "C", "C", "C", "C", "C", "C", "C", "C", "C", "C", "C", "C", "C", "C", "C", "C", "C", "C", "C", "C", "C", "C", "C", "C", "C", "C", "C", "C", "C", "C", "C", "C", "C", "C", "C", "C", "C", "C", "C", "C", "C", "C", "C", "C", "C", "C", "C", "C", "C", "C", "C", "C", "C", "C", "C", "C", "C", "C", "C", "C", "C", "C", "C", "C", "C", "C", "C", "C", "C", "C", "C", "C", "C", "C", "C", "C", "C", "C", "C", "C", "C", "C", "C", "C", "C", "C", "C", "C", "C", "C", "C", "C", "Sr", "Sr", "Sr", "Sr", "Sr", "Sr", "Sr", "Sr", "Sr", "Sr", "Sr", "Sr", "Sr", "Sr", "Sr", "Sr", "Sr", "Sr", "Sr", "Sr", "Sr", "Sr", "Sr", "Sr", "Sr", "Sr", "Sr", "Sr"], "positions_angstrom": [[3.088, 1.123, 5.502], [4.346, 3.302, 5.502], [5.604, 5.48, 5.502], [6.862, 7.659, 5.502], [8.12, 9.838, 5.502], [9.378, 12.017, 5.502], [10.636, 14.196, 5.502], [11.894, 16.375, 5.502], [13.152, 18.554, 5.502], [1.83, -1.056, 5.502], [1.926, 3.247, 6.195], [3.184, 5.425, 6.195], [4.442, 7.604, 6.195], [5.7, 9.783, 6.195], [6.958, 11.962, 6.195], [8.216, 14.141, 6.195], [9.474, 16.32, 6.195], [10.732, 18.499, 6.195], [11.99, 20.677, 6.195], [0.668, 1.068, 6.195], [1.863, 0.378, 5.5], [3.121, 2.557, 5.5], [4.379, 4.736, 5.5], [5.637, 6.915, 5.5], [6.895, 9.094, 5.5], [8.153, 11.272, 5.5], [9.411, 13.451, 5.5], [10.669, 15.63, 5.5], [11.927, 17.809, 5.5], [13.185, 19.988, 5.5], [4.274, 0.439, 6.2], [5.532, 2.618, 6.2], [6.79, 4.796, 6.2], [8.048, 6.975, 6.2], [9.306, 9.154, 6.2], [10.564, 11.333, 6.2], [11.822, 13.512, 6.2], [13.08, 15.691, 6.2], [14.338, 17.87, 6.2], [3.016, -1.74, 6.2], [1.195, 0.762, 7.734], [2.453, 2.941, 7.734], [3.711, 5.12, 7.734], [4.969, 7.299, 7.734], [6.227, 9.478, 7.734], [7.485, 11.657, 7.734], [8.743, 13.836, 7.734], [10.001, 16.015, 7.734], [11.259, 18.193, 7.734], [12.517, 20.372, 7.734], [3.811, 0.705, 7.754], [5.069, 2.884, 7.754], [6.327, 5.063, 7.754], [7.585, 7.242, 7.754], [8.843, 9.421, 7.754], [10.101, 11.6, 7.754], [11.359, 13.778, 7.754], [12.617, 15.957, 7.754], [13.875, 18.136, 7.754], [2.553, -1.474, 7.754], [0.0, 0.0, 8.259], [1.258, 2.179, 8.259], [2.516, 4.358, 8.259], [3.774, 6.537, 8.259], [5.032, 8.715, 8.259], [6.29, 10.894, 8.259], [7.548, 13.073, 8.259], [8.806, 15.252, 8.259], [10.064, 17.431, 8.259], [11.322, 19.61, 8.259], [2.516, -0.0, 8.259], [3.774, 2.179, 8.259], [5.032, 4.358, 8.259], [6.29, 6.537, 8.259], [7.548, 8.715, 8.259], [8.806, 10.894, 8.259], [10.064, 13.073, 8.259], [11.322, 15.252, 8.259], [12.58, 17.431, 8.259], [13.838, 19.61, 8.259], [-0.002, 0.001, 9.911], [1.256, 2.179, 9.912], [2.514, 4.36, 9.915], [3.772, 6.539, 9.912], [5.028, 8.717, 9.914], [6.286, 10.899, 9.914], [7.544, 13.077, 9.91], [8.801, 15.255, 9.913], [10.06, 17.434, 9.913], [11.319, 19.612, 9.913], [2.508, 0.004, 9.742], [3.766, 2.184, 9.745], [5.024, 4.362, 9.744], [6.281, 6.542, 9.742], [7.538, 8.722, 9.745], [8.797, 10.901, 9.743], [10.054, 13.08, 9.742], [11.312, 15.258, 9.744], [12.571, 17.436, 9.744], [13.83, 19.614, 9.743], [2.568, 1.421, 10.313], [3.825, 3.602, 10.315], [5.086, 5.78, 10.311], [6.34, 7.961, 10.315], [7.597, 10.141, 10.313], [8.858, 12.318, 10.309], [10.113, 14.498, 10.314], [11.372, 16.676, 10.313], [12.632, 18.854, 10.313], [1.311, -0.757, 10.31], [4.984, 1.48, 10.338], [6.241, 3.66, 10.34], [7.496, 5.841, 10.336], [8.756, 8.019, 10.339], [10.013, 10.2, 10.337], [11.269, 12.378, 10.334], [12.528, 14.556, 10.338], [13.788, 16.734, 10.337], [15.047, 18.912, 10.337], [3.723, -0.697, 10.335], [1.907, 1.798, 12.631], [3.158, 3.984, 12.65], [4.414, 6.172, 12.597], [5.679, 8.336, 12.655], [6.925, 10.531, 12.632], [8.181, 12.711, 12.585], [9.442, 14.882, 12.636], [10.701, 17.062, 12.624], [11.968, 19.237, 12.618], [0.644, -0.368, 12.606], [4.496, 1.757, 11.854], [5.756, 3.943, 11.858], [7.013, 6.119, 11.856], [8.269, 8.297, 11.854], [9.526, 10.483, 11.857], [10.781, 12.659, 11.857], [12.04, 14.836, 11.858], [13.302, 17.014, 11.857], [14.562, 19.193, 11.856], [3.24, -0.419, 11.859], [0.649, 1.075, 12.58], [1.905, 3.254, 12.624], [3.153, 5.449, 12.645], [4.418, 7.614, 12.587], [5.673, 9.8, 12.638], [6.924, 11.988, 12.624], [8.186, 14.153, 12.588], [9.441, 16.339, 12.611], [10.707, 18.513, 12.615], [11.967, 20.692, 12.617], [3.075, 1.126, 11.851], [4.332, 3.312, 11.848], [5.59, 5.489, 11.851], [6.847, 7.666, 11.851], [8.106, 9.852, 11.848], [9.361, 12.028, 11.85], [10.618, 14.205, 11.851], [11.878, 16.384, 11.851], [13.139, 18.562, 11.85], [1.821, -1.05, 11.852], [8.528, 0.488, 14.721], [5.098, -1.694, 15.162], [14.262, 17.888, 14.93], [11.652, 6.804, 14.721], [8.207, 4.758, 15.209], [14.705, 13.402, 14.947], [11.317, 11.183, 15.155], [7.247, 2.452, 18.574], [7.611, -1.85, 18.616], [16.786, 17.722, 18.603], [10.34, 8.944, 18.559], [10.68, 4.648, 18.649], [13.398, 15.527, 18.563], [13.765, 11.162, 18.637], [9.804, 2.257, 22.106], [6.389, 0.078, 22.106], [2.975, -2.101, 22.106], [12.859, 8.793, 22.106], [9.444, 6.614, 22.106], [15.914, 15.33, 22.106], [12.499, 13.151, 22.106], [8.785, 0.078, 25.608], [5.371, -2.101, 25.608], [14.536, 17.509, 25.608], [11.84, 6.615, 25.608], [8.426, 4.436, 25.608], [14.895, 13.151, 25.608], [11.481, 10.972, 25.608]]}, "structure_relaxed_by_DFT": {"cell_angstrom": [[3.774, -2.179, 0.0], [12.58, 21.789, 0.0], [0.0, 0.0, 31.108]], "elements": ["C", "C", "C", "C", "C", "C", "C", "C", "C", "C", "C", "C", "C", "C", "C", "C", "C", "C", "C", "C", "C", "C", "C", "C", "C", "C", "C", "C", "C", "C", "C", "C", "C", "C", "C", "C", "C", "C", "C", "C", "C", "C", "C", "C", "C", "C", "C", "C", "C", "C", "C", "C", "C", "C", "C", "C", "C", "C", "C", "C", "C", "C", "C", "C", "C", "C", "C", "C", "C", "C", "C", "C", "C", "C", "C", "C", "C", "C", "C", "C", "C", "C", "C", "C", "C", "C", "C", "C", "C", "C", "C", "C", "C", "C", "C", "C", "C", "C", "C", "C", "C", "C", "C", "C", "C", "C", "C", "C", "C", "C", "C", "C", "C", "C", "C", "C", "C", "C", "C", "C", "C", "C", "C", "C", "C", "C", "C", "C", "C", "C", "C", "C", "C", "C", "C", "C", "C", "C", "C", "C", "C", "C", "C", "C", "C", "C", "C", "C", "C", "C", "C", "C", "C", "C", "C", "C", "C", "C", "C", "C", "Sr", "Sr", "Sr", "Sr", "Sr", "Sr", "Sr", "Sr", "Sr", "Sr", "Sr", "Sr", "Sr", "Sr", "Sr", "Sr", "Sr", "Sr", "Sr", "Sr", "Sr", "Sr", "Sr", "Sr", "Sr", "Sr", "Sr", "Sr"], "positions_angstrom": [[3.088, 1.123, 5.502], [4.346, 3.302, 5.502], [5.604, 5.48, 5.502], [6.862, 7.659, 5.502], [8.12, 9.838, 5.502], [9.378, 12.017, 5.502], [10.636, 14.196, 5.502], [11.894, 16.375, 5.502], [13.152, 18.554, 5.502], [1.83, -1.056, 5.502], [1.926, 3.247, 6.195], [3.184, 5.425, 6.195], [4.442, 7.604, 6.195], [5.7, 9.783, 6.195], [6.958, 11.962, 6.195], [8.216, 14.141, 6.195], [9.474, 16.32, 6.195], [10.732, 18.499, 6.195], [11.99, 20.677, 6.195], [0.668, 1.068, 6.195], [1.863, 0.378, 5.5], [3.121, 2.557, 5.5], [4.379, 4.736, 5.5], [5.637, 6.915, 5.5], [6.895, 9.094, 5.5], [8.153, 11.272, 5.5], [9.411, 13.451, 5.5], [10.669, 15.63, 5.5], [11.927, 17.809, 5.5], [13.185, 19.988, 5.5], [4.274, 0.439, 6.2], [5.532, 2.618, 6.2], [6.79, 4.796, 6.2], [8.048, 6.975, 6.2], [9.306, 9.154, 6.2], [10.564, 11.333, 6.2], [11.822, 13.512, 6.2], [13.08, 15.691, 6.2], [14.338, 17.87, 6.2], [3.016, -1.74, 6.2], [1.195, 0.762, 7.734], [2.453, 2.941, 7.734], [3.711, 5.12, 7.734], [4.969, 7.299, 7.734], [6.227, 9.478, 7.734], [7.485, 11.657, 7.734], [8.743, 13.836, 7.734], [10.001, 16.015, 7.734], [11.259, 18.193, 7.734], [12.517, 20.372, 7.734], [3.811, 0.705, 7.754], [5.069, 2.884, 7.754], [6.327, 5.063, 7.754], [7.585, 7.242, 7.754], [8.843, 9.421, 7.754], [10.101, 11.6, 7.754], [11.359, 13.778, 7.754], [12.617, 15.957, 7.754], [13.875, 18.136, 7.754], [2.553, -1.474, 7.754], [0.0, 0.0, 8.259], [1.258, 2.179, 8.259], [2.516, 4.358, 8.259], [3.774, 6.537, 8.259], [5.032, 8.715, 8.259], [6.29, 10.894, 8.259], [7.548, 13.073, 8.259], [8.806, 15.252, 8.259], [10.064, 17.431, 8.259], [11.322, 19.61, 8.259], [2.516, 0.0, 8.259], [3.774, 2.179, 8.259], [5.032, 4.358, 8.259], [6.29, 6.537, 8.259], [7.548, 8.715, 8.259], [8.806, 10.894, 8.259], [10.064, 13.073, 8.259], [11.322, 15.252, 8.259], [12.58, 17.431, 8.259], [13.838, 19.61, 8.259], [0.0, 0.0, 9.907], [1.258, 2.178, 9.907], [2.516, 4.358, 9.909], [3.773, 6.537, 9.908], [5.031, 8.716, 9.908], [6.288, 10.896, 9.908], [7.544, 13.075, 9.907], [8.802, 15.254, 9.908], [10.061, 17.432, 9.91], [11.321, 19.61, 9.91], [2.51, 0.004, 9.738], [3.768, 2.181, 9.739], [5.027, 4.361, 9.739], [6.283, 6.541, 9.739], [7.54, 8.719, 9.74], [8.799, 10.898, 9.738], [10.055, 13.078, 9.738], [11.313, 15.257, 9.74], [12.573, 17.435, 9.74], [13.833, 19.613, 9.739], [2.573, 1.42, 10.314], [3.829, 3.6, 10.313], [5.088, 5.777, 10.313], [6.344, 7.959, 10.317], [7.601, 10.138, 10.313], [8.859, 12.315, 10.311], [10.115, 14.497, 10.315], [11.375, 16.674, 10.315], [12.636, 18.852, 10.314], [1.315, -0.76, 10.314], [4.985, 1.479, 10.34], [6.241, 3.658, 10.343], [7.498, 5.84, 10.339], [8.757, 8.017, 10.34], [10.012, 10.198, 10.341], [11.269, 12.378, 10.339], [12.528, 14.555, 10.341], [13.789, 16.733, 10.341], [15.048, 18.911, 10.34], [3.725, -0.697, 10.337], [1.911, 1.791, 12.63], [3.151, 3.988, 12.625], [4.41, 6.179, 12.573], [5.693, 8.328, 12.66], [6.921, 10.531, 12.616], [8.177, 12.713, 12.563], [9.444, 14.881, 12.626], [10.7, 17.06, 12.626], [11.965, 19.242, 12.605], [0.649, -0.361, 12.594], [4.511, 1.745, 11.846], [5.77, 3.937, 11.851], [7.027, 6.113, 11.848], [8.288, 8.284, 11.844], [9.54, 10.476, 11.849], [10.792, 12.65, 11.848], [12.055, 14.827, 11.848], [13.317, 17.006, 11.85], [14.579, 19.188, 11.849], [3.255, -0.426, 11.846], [0.664, 1.068, 12.571], [1.919, 3.249, 12.625], [3.159, 5.448, 12.656], [4.435, 7.602, 12.579], [5.694, 9.791, 12.631], [6.932, 11.99, 12.642], [8.194, 14.141, 12.597], [9.455, 16.33, 12.622], [10.721, 18.516, 12.63], [11.982, 20.686, 12.621], [3.08, 1.123, 11.841], [4.33, 3.312, 11.836], [5.596, 5.486, 11.843], [6.851, 7.662, 11.844], [8.107, 9.853, 11.837], [9.364, 12.024, 11.839], [10.618, 14.202, 11.842], [11.88, 16.384, 11.843], [13.143, 18.561, 11.842], [1.827, -1.051, 11.843], [8.584, 0.561, 14.615], [5.145, -1.633, 15.137], [14.166, 18.039, 14.778], [11.654, 6.804, 14.624], [8.258, 4.798, 15.174], [14.913, 13.18, 14.712], [11.294, 11.226, 15.122], [7.286, 2.287, 18.329], [7.624, -1.959, 18.5], [16.837, 17.606, 18.398], [10.405, 8.754, 18.311], [10.705, 4.516, 18.504], [13.518, 15.35, 18.275], [13.807, 11.057, 18.47], [9.82, 2.136, 21.888], [6.405, -0.043, 21.888], [2.991, -2.222, 21.888], [12.875, 8.672, 21.888], [9.46, 6.494, 21.888], [15.93, 15.209, 21.888], [12.515, 13.03, 21.888], [8.801, -0.043, 25.39], [5.387, -2.222, 25.39], [14.552, 17.388, 25.39], [11.856, 6.494, 25.39], [8.442, 4.315, 25.39], [14.911, 13.03, 25.39], [11.497, 10.851, 25.39]]}, "work_of_adhesion_is_capped": "The calculated work to part is larger than the metal's own work of cohesion, so the work of adhesion is the latter. The work to part is the interface's, and a margin of under about 0.1 J/m² doesn't settle which would break first.", "notes_on_the_results": {"warnings": ["The film lies on a thinner slab than the surface energy is for, and wasn't tried on a thicker one."]}, "run_times": ["search of a film's placings with PET-MAD (188 atoms): 168 s on 16 vCPUs (AMD EPYC).", "r²SCAN+rVV10 relaxation of a slab, 5 runs (28 to 188 atoms): 32 to 921 s each on 16 vCPUs (AMD EPYC, Intel Xeon).", "r²SCAN+rVV10 levels of a slab (188 atoms): 82 s on 16 vCPUs (AMD EPYC)."]}